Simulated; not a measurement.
{"material": "amorphous Ge₃₁S₃₆Te₃₃", "nominal_atomic_percent": {"Ge": 31.0, "S": 36.0, "Te": 33.0}, "how_its_cells_were_made": "A learned potential (a NEP) cooled 6 melts of about 100 atoms (starting temperature 1200 K) at 0.7 K/ps, under 0.3 GPa, and another, PET-MAD, annealed them. VASP, in r²SCAN+rVV10 without spin, then relaxed each glass's atoms and volume at 0 K. The melts were cooled under a load, which was chosen to bring six trial glasses near their measured densities. So fast a quench leaves more disorder than a real glass has, and the composition may really crystallise or unmix.", "cell": "Number 2 of 6. One cell's values scatter about the glass's.", "atoms_in_the_cell": {"Ge": 31, "S": 36, "Te": 33}, "structure": {"method": "A learned potential's quench, last relaxed in r²SCAN+rVV10 by our DFT code.", "cubic_cell_side_angstrom": 14.508, "positions_angstrom": {"Ge": [[14.41, 13.69, 8.36], [5.62, 8.18, 14.38], [4.82, 0.35, 0.18], [2.06, 7.79, 7.68], [12.78, 14.32, 5.34], [9.58, 5.28, 11.23], [0.57, 6.8, 12.23], [2.73, 3.44, 1.58], [9.92, 2.06, 8.74], [4.32, 6.8, 3.15], [2.4, 3.77, 12.58], [0.33, 1.84, 14.5], [10.81, 11.7, 4.08], [7.67, 12.61, 5.48], [2.32, 11.29, 8.04], [11.21, 9.39, 1.3], [10.04, 3.67, 2.36], [10.61, 7.06, 2.9], [3.45, 9.46, 5.11], [11.29, 1.74, 5.08], [11.76, 3.62, 8.47], [3.19, 14.02, 6.99], [9.28, 9.2, 12.1], [7.65, 10.66, 8.89], [14.01, 9.83, 10.45], [2.62, 9.39, 1.68], [5.79, 11.7, 12.28], [12.51, 1.08, 10.97], [2.88, 5.74, 9.91], [8.76, 9.38, 5.66], [14.37, 9.47, 14.07]], "S": [[11.19, 1.8, 2.85], [7.98, 8.79, 7.69], [11.66, 5.13, 2.85], [2.69, 7.18, 11.64], [12.34, 13.93, 7.47], [3.53, 10.71, 3.25], [7.21, 10.61, 4.62], [12.87, 12.51, 3.98], [0.22, 7.3, 14.36], [7.95, 12.61, 7.73], [9.49, 13.42, 4.43], [0.53, 3.69, 1.24], [13.38, 2.76, 9.8], [6.1, 7.31, 1.87], [13.48, 7.64, 10.98], [0.37, 4.58, 12.16], [3.59, 3.77, 10.68], [9.79, 7.7, 0.91], [3.62, 9.17, 14.19], [10.04, 11.12, 2.07], [0.5, 11.93, 6.98], [1.87, 9.46, 9.3], [1.89, 1.63, 12.89], [2.29, 7.36, 2.49], [0.67, 10.43, 1.41], [9.29, 10.82, 10.41], [0.81, 10.43, 12.34], [12.19, 9.91, 13.89], [12.35, 8.5, 2.99], [4.98, 7.85, 5.05], [10.42, 0.55, 10.31], [3.75, 4.38, 14.27], [10.76, 10.33, 5.85], [1.45, 8.61, 5.69], [4.14, 10.79, 6.76], [3.04, 13.01, 9.19]], "Te": [[9.01, 1.54, 6.39], [7.89, 3.32, 9.92], [5.56, 0.83, 7.5], [8.5, 0.45, 0.57], [1.22, 1.43, 7.36], [14.02, 13.44, 11.09], [3.13, 1.02, 2.46], [12.94, 13.32, 13.97], [9.67, 13.12, 13.43], [4.86, 3.53, 7.26], [3.7, 12.73, 13.4], [6.2, 1.17, 12.32], [0.76, 5.67, 8.36], [3.73, 4.35, 3.78], [8.76, 6.99, 4.72], [12.28, 1.77, 13.65], [9.28, 3.96, 14.37], [0.64, 0.82, 4.72], [5.39, 10.24, 10.14], [6.6, 3.03, 1.33], [7.48, 13.55, 11.35], [6.12, 6.18, 12.76], [4.46, 6.85, 8.14], [10.8, 5.96, 8.92], [7.33, 4.77, 7.64], [7.81, 3.66, 3.7], [6.51, 13.32, 1.73], [7.68, 7.31, 10.8], [11.93, 4.62, 13.56], [0.64, 14.08, 1.18], [5.94, 14.37, 4.56], [12.58, 3.81, 6.04], [7.35, 10.2, 13.92]]}}, "density": {"method": "The volume that VASP's r²SCAN+rVV10 gave after the learned potential's quench.", "known_error": "It was about 4% under the measured density in 32 chalcogenide glasses and films.", "g_per_cm3": 4.14}, "thermal_conductivity": {"method": "Calculated by the harmonic theory of Allen and Feldman, in r²SCAN+rVV10 without spin, by our plane-wave PAW DFT code. That relaxed the cell's atoms again at its volume, to 0.003 eV/Å, and found its force constants by perturbation theory, at 300 eV and Γ. They were interpolated to 4×4×4 wavevectors, with the long-ranged forces of the Born charges. A mode's diffusivity sums its couplings to the others by the heat flux, and we gave that sum's delta function a Gaussian's standard deviation of 0.44 meV, which is four spacings of the lower half of the modes. The modes have Bose–Einstein statistics, and the structure is frozen at every temperature. Anharmonicity, the long free paths of sound waves, any electrons' heat and a film's interfaces are left out.", "known_error": "It usually reads low, and it failed its check on changes. For about 35 chalcogenide glasses and films at room temperature, it gave a median of about 0.75 of the measured value, and 0.6 to 1.15 for eight in ten. Most bulk selenides read about 0.7, as did Ge₂Sb₂Te₅, the best-measured film, while one laboratory's films and two Te-rich glasses mostly read high. It followed the changes among bulk Ge–Ga–Se glasses, but among like tellurides it did worse than assuming none. Other temperatures are unchecked, and many such glasses soften or crystallise below 600 K.", "at_300_k_w_per_m_k": 0.143, "along_x_y_and_z_at_300_k_w_per_m_k": [0.118, 0.139, 0.172], "by_temperature_w_per_m_k": {"100 K": 0.126, "150 K": 0.135, "200 K": 0.139, "250 K": 0.142, "300 K": 0.143, "400 K": 0.144, "500 K": 0.145, "600 K": 0.146}}, "dielectric_response": {"method": "Perturbation theory in r²SCAN+rVV10 by our DFT code, on one shifted k-point, with the ions' part from the harmonic modes at Γ. One soft mode can dominate that part in a cell.", "known_error": "These weren't checked against measurements, and defect levels in a quenched cell's gap can inflate them. In 99 chalcogenide cells the electronic constant was a median 6% above that of a method in VASP, and the static one 9%. In this cell, the program warned that the k-points may be too few for this response.", "electronic_dielectric_constant": 9.27, "static_dielectric_constant": 19.1, "mean_born_charges_e": {"Ge": 2.43, "S": -1.73, "Te": -0.39}}, "run_times": ["r²SCAN+rVV10 relaxation, perturbation theory with a field and Allen–Feldman sums in our DFT code (100 atoms): 973 s on 16 vCPUs (AMD EPYC)."]}